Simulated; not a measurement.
{"formula": "C20H12ClFO2S", "space_group": "P-1", "property": "Bader charges", "method": {"name": "r²SCAN+rVV10, with Bader's analysis of the density", "program": "our DFT code", "known_error": "In our tests on over 100 crystals, our DFT code's and VASP's mean charges of an element differed by 0.01 e in the median, and by about 0.3 e at most, in perchlorates, where our DFT code's match a calculation with all the electrons."}, "notes": ["Sites are numbered by element in the order of the structure's list, and are given only where an element's atoms differ by 0.05 e or more.", "A Bader charge is not an oxidation state: in a salt it's usually smaller, and in an alloy it also counts how the atoms share the space.", "Our own script averages the atoms' charges, and gives any maximum of the density on a bond between two like atoms of a non-metal or metalloid to those atoms.", "The remaining notes are on the crystal's structure and ground state.", "In a crystal of molecules, the gap in r²SCAN+rVV10 was typically 35 to 45% narrower than by G₀W₀ in our tests."], "structure": {"cell": {"a": 8.248, "b": 9.231, "c": 11.003, "alpha": 73.64, "beta": 84.69, "gamma": 72.71}, "sites": [["C", "2i", 0.0089, 0.4302, 0.2852], ["C", "2i", 0.0167, 0.9779, 0.1939], ["C", "2i", 0.0298, 0.9392, 0.715], ["C", "2i", 0.1097, 0.0509, 0.8632], ["C", "2i", 0.1116, 0.2914, 0.2647], ["C", "2i", 0.1154, 0.5287, 0.6191], ["C", "2i", 0.1244, 0.6347, 0.5008], ["C", "2i", 0.1459, 0.4954, 0.1053], ["C", "2i", 0.2009, 0.3307, 0.1473], ["C", "2i", 0.1984, 0.8867, 0.6781], ["C", "2i", 0.2048, 0.5825, 0.9959], ["C", "2i", 0.2299, 0.3776, 0.6452], ["C", "2i", 0.245, 0.591, 0.4117], ["C", "2i", 0.2787, 0.9975, 0.8285], ["C", "2i", 0.32, 0.2465, 0.0749], ["C", "2i", 0.3235, 0.916, 0.7359], ["C", "2i", 0.3262, 0.4985, 0.9258], ["C", "2i", 0.3557, 0.4404, 0.4418], ["C", "2i", 0.3513, 0.3318, 0.5571], ["C", "2i", 0.3809, 0.334, 0.9663], ["H", "2i", 0.0349, 0.7511, 0.4762], ["H", "2i", 0.0764, 0.1165, 0.9339], ["H", "2i", 0.1495, 0.9372, 0.1688], ["H", "2i", 0.161, 0.7099, 0.9662], ["H", "2i", 0.224, 0.2951, 0.736], ["H", "2i", 0.2532, 0.6714, 0.32], ["H", "2i", 0.2323, 0.8238, 0.6055], ["H", "2i", 0.3757, 0.0226, 0.8722], ["H", "2i", 0.3644, 0.1195, 0.1039], ["H", "2i", 0.3797, 0.5596, 0.8403], ["H", "2i", 0.4426, 0.216, 0.5781], ["H", "2i", 0.4553, 0.878, 0.7076], ["O", "2i", 0.0287, 0.5549, 0.1876], ["O", "2i", 0.2989, -0.0034, 0.3284], ["S", "2i", 0.1318, 0.0974, 0.3613], ["Cl", "2i", 0.4639, 0.7653, 0.1236], ["F", "2i", 0.4733, 0.3979, 0.355]], "relaxed_in": "r²SCAN+rVV10", "starting_structure": "a measured one from the Crystallography Open Database"}, "values": {"mean_charges_e": {"C": 0.05, "H": 0.09, "O": -1.24, "S": 1.41, "Cl": -0.27, "F": -0.69}, "charges_of_unlike_sites_e": {"C1": 0.46, "C2": -0.03, "C3": -0.23, "C4": -0.03, "C5": -0.17, "C6": 0.03, "C7": -0.02, "C8": 0.46, "C9": 0.01, "C10": -0.03, "C11": 0.03, "C12": -0.01, "C13": 0.02, "C14": -0.04, "C15": 0.04, "C16": -0.02, "C17": 0.02, "C18": 0.46, "C19": 0.01, "C20": 0.04, "H1": 0.07, "H2": 0.06, "H3": 0.08, "H4": 0.09, "H5": 0.09, "H6": 0.09, "H7": 0.08, "H8": 0.07, "H9": 0.1, "H10": 0.1, "H11": 0.12, "H12": 0.09, "O1": -1.15, "O2": -1.33}, "mean_basin_volumes_Å3": {"C": 10.6, "H": 6.2, "O": 16.5, "S": 15.6, "Cl": 28.6, "F": 16.4}}, "ground_state": {"method": "r²SCAN+rVV10", "program": "our DFT code", "energy_above_hull_meV_per_atom": 268, "magnetic_order": "none"}, "notes_on_the_results": {"notes": ["The remaining notes are on the crystal's structure and ground state.", "Its volume ends 5% smaller than in the measured structure from which it began. The calculation leaves out thermal and zero-point expansion."]}, "run_times": {"this_property": ["Our DFT code, r²SCAN+rVV10 single point with Bader charges (74 atoms, 60 k-points): 70 s on 16 vCPUs (Intel Xeon)."]}}